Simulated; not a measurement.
{"formula": "ZnMoO4", "space_group": "P-1", "property": "Seebeck coefficient against doping and temperature", "of": {"carriers": "electrons"}, "method": {"name": "Boltzmann equation at a constant relaxation time, on r²SCAN's bands with spin–orbit coupling", "program": "The DFT code and BoltzTraP2 26.3.1", "known_error": "In our only tests with gaps over 1 eV in r²SCAN, on three oxides and TiCoSb, whose gaps reach 2.2 eV, it fell short of all 14 measured coefficients, typically by a third. Our checks add no k-points between the lines that a note describes, so a value can occasionally be off by several times what they show, above all where many bands cross near an edge, as in a supercell."}, "notes": ["Each mass is that of one parabolic band with as many electrons and the same conductivity or Seebeck coefficient.", "The values without an axis are for grains of all orientations side by side. In so low a symmetry the axes are the conductivity's principal ones, which are found anew at each doping and temperature.", "While one sign of carrier conducts, the coefficient depends on how the relaxation time changes with energy, and not on its length. The second set of values has scattering in proportion to the density of states, which in doped crystals missed measurements by more, nearly always falling short, and sometimes had the wrong sign.", "The highest power factor is sought among the dopings of 10¹⁷ to 10²¹ per cm³ that give the coefficient the carriers' own sign, and leave the Fermi level within 0.5 eV of the gap.", "Doping only moves the Fermi level in the static crystal's bands, which is crude at 10²¹ per cm³. Phonon drag and polarons are left out, and whether the crystal can be so doped or so heated isn't calculated.", "The remaining notes are on the crystal's structure and ground state.", "In a wide-gap oxide of Ti, V, Nb, Ta, Mo or W, the gap in r²SCAN is typically 0 to 15% below the measured edge of absorption, by our tests."], "caution": "Some of these results are doubtful; see the notes after them.", "structure": {"cell": {"a": 6.955, "b": 8.341, "c": 9.695, "alpha": 96.59, "beta": 107.03, "gamma": 101.72}, "sites": [["Zn", "2i", 0.0321, 0.1144, 0.2875], ["Zn", "2i", 0.2537, 0.6951, 0.91], ["Zn", "2i", 0.4661, 0.3054, 0.512], ["Mo", "2i", 0.0224, 0.2962, 0.625], ["Mo", "2i", 0.3003, 0.3969, 0.1602], ["Mo", "2i", 0.4944, 0.0111, 0.2434], ["O", "2i", 0.0221, 0.123, 0.7143], ["O", "2i", 0.0486, 0.268, 0.143], ["O", "2i", 0.1424, 0.272, 0.4837], ["O", "2i", 0.1519, 0.4805, 0.753], ["O", "2i", 0.235, 0.7011, 0.4613], ["O", "2i", 0.2545, 0.5618, 0.0725], ["O", "2i", 0.2642, 0.8668, 0.7625], ["O", "2i", 0.3398, 0.9048, 0.07], ["O", "2i", 0.3506, 0.1374, 0.3179], ["O", "2i", 0.441, 0.2892, 0.0768], ["O", "2i", 0.4466, 0.4776, 0.3501], ["O", "2i", 0.4498, 0.1345, 0.6462]], "relaxed_in": "r²SCAN", "starting_structure": "a measured one from the Crystallography Open Database"}, "values": {"net_doping_per_cm3": [1e+18, 1e+19, 1e+20, 1e+21], "seebeck_coefficient_microvolt_per_K": {"300 K": [-677, -479, -283, -98], "600 K": [-737, -539, -340, -143], "900 K": [-769, -570, -372, -173]}, "seebeck_coefficient_with_scattering_by_density_of_states_microvolt_per_K": {"300 K": [-628, -430, -238, -83], "600 K": [-710, -512, -314, -122], "900 K": [-745, -547, -348, -149]}, "seebeck_coefficient_by_axis_microvolt_per_K": {"best conducting": {"300 K": [-693, -495, -299, -108], "600 K": [-740, -541, -342, -138], "900 K": [-764, -566, -367, -165]}, "second": {"300 K": [-664, -466, -268, -77], "600 K": [-728, -529, -331, -138], "900 K": [-764, -566, -368, -171]}, "third": {"300 K": [-644, -446, -251, -100], "600 K": [-755, -557, -361, -181], "900 K": [-806, -607, -410, -217]}}, "conductivity_over_relaxation_time_1e18_per_ohm_m_s": {"300 K": [0.0052, 0.052, 0.51, 4.0], "600 K": [0.0036, 0.036, 0.36, 3.1], "900 K": [0.0026, 0.026, 0.26, 2.3]}, "conductivity_over_relaxation_time_by_axis_1e18_per_ohm_m_s": {"best conducting": {"300 K": [0.0083, 0.083, 0.82, 7.4], "600 K": [0.0063, 0.062, 0.62, 5.4], "900 K": [0.0045, 0.044, 0.44, 3.8]}, "second": {"300 K": [0.0057, 0.057, 0.55, 3.9], "600 K": [0.0036, 0.036, 0.35, 2.9], "900 K": [0.0025, 0.025, 0.25, 2.1]}, "third": {"300 K": [0.0017, 0.017, 0.15, 0.91], "600 K": [0.0011, 0.011, 0.11, 0.92], "900 K": [0.00089, 0.0089, 0.088, 0.82]}}, "fermi_level_above_the_conduction_band_bottom_eV": {"300 K": [-0.14, -0.08, -0.02, 0.06], "600 K": [-0.35, -0.23, -0.11, 0.03], "900 K": [-0.57, -0.39, -0.21, -0.01]}, "conductivity_mass_in_electron_masses": {"300 K": [5.4, 5.4, 5.5, 7.0], "600 K": [7.7, 7.8, 7.9, 9.2], "900 K": [11, 11, 11, 13]}, "seebeck_mass_in_electron_masses": {"300 K": [4.2, 4.2, 4.1, 3.5], "600 K": [3.3, 3.3, 3.3, 2.8], "900 K": [2.8, 2.8, 2.8, 2.5]}, "highest_power_factor_over_relaxation_time_1e10_W_per_m_K2_s": {"300 K": 5.4, "600 K": 6.8, "900 K": 6.9}, "doping_at_that_power_factor_per_cm3": {"300 K": 4e+20, "600 K": 6e+20, "900 K": 8e+20}, "seebeck_coefficient_at_that_power_factor_microvolt_per_K": {"300 K": -176, "600 K": -192, "900 K": -196}, "gap_of_these_bands_eV": 3.9}, "ground_state": {"method": "r²SCAN", "program": "dft", "energy_above_hull_meV_per_atom": 0, "magnetic_order": "none"}, "notes_on_the_results": {"notes": ["The electrons are so heavy that they may hop rather than move in bands, which the calculation assumes.", "The bands have a gap of 3.90 eV, against a gap of 3.90 eV without spin–orbit coupling.", "Within 0.3 eV of their bottom, the conduction bands have minima at the zone-boundary point k = (0, 0, 0.5) (one valley), at the zone-boundary point k = (0, 0.5, −0.5) (one valley, 0.10 eV higher), at the zone-boundary point k = (0.5, 0, 0) (one valley, 0.28 eV higher) and at a point near k = (−0.18, 0.29, 0.08) (2 valleys, 0.28 eV higher). Here k is in the reciprocal axes of the conventional cell. Valleys with a barrier of under 15 meV between them count as one. Where two bands cross, the interpolation can make the crossing look like a valley.", "The sums count the calculated bands' states within 1.2 eV of the band edges, with BoltzTraP2's limit on the Fermi function's argument (fd._FD_XMAX) set to 60. For the second set, our script finds the mean squared velocity at each energy in bins of 0.005 meV, on up to eight randomly shifted k-meshes.", "BoltzTraP2 interpolated the bands from 249 k-points that symmetry leaves distinct, and misses further points near the edges by about 2 meV. The crystal's lattice planes lie up to 9.1 Å apart, so each k-point near a band edge was put on a line of 12 across the zone, at right angles to those planes. As a check, the sums were repeated with lines of half as many, and with a Fourier series that is smoother from one line to the next, each time with other random shifts. That changes the given tables of Seebeck coefficients and conductivities by 3% or less, with a coefficient's size taken as at least 86 μV/K and at most 500."]}, "run_times": {"this_property": ["r²SCAN+SOC single point with band energies, 4 runs (36 atoms, 24 k-points): from 79 s (bands at 46 k-points) to 6.1 min (bands at 97 k-points) on 16 vCPUs, summing to 15 min.", "BoltzTraP2, band interpolation and Boltzmann transport, 3 runs (36 atoms, 37 bands): from 27 s (126 irreducible k-points) to 32 s (249 irreducible k-points) on 4 vCPUs (AMD EPYC), summing to 88 s.", "BoltzTraP2, band interpolation and search for valleys (36 atoms, 37 bands, 60 irreducible k-points): 2 s on 4 vCPUs (Intel Xeon).", "Together these used 4.0 vCPU-hours."]}}